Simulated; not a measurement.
{"formula": "C4H6O6", "space_group": "P2_1", "property": "refractive index and optical absorption", "method": {"name": "r²SCAN+rVV10 by independent particles, moved to HSE06's gap, without excitons, local fields, phonons or spin–orbit coupling", "program": "dft", "known_error": "In our tests on three crystals of molecules or rare-gas atoms the refractive index was 6 to 9% too high, partly because their relaxed cells are denser than the measured ones."}, "notes": ["The onsets rest on HSE06's gap, which is too narrow in such crystals, and leave out excitons, which lower a real edge and so take back much of that error, or reverse it. In our two tests, that gap lay 0.3 and 0.4 eV above the measured edge of absorption.", "Coordinates of k are in the reciprocal axes of the conventional cell.", "The remaining notes are on the crystal's structure and ground state.", "In a crystal of molecules, the gap in r²SCAN+rVV10 was typically 35 to 45% narrower than by G₀W₀ in our tests."], "caution": "The crystal's structure or ground state is in some doubt; see the notes after the results.", "structure": {"cell": {"a": 6.09, "b": 5.777, "c": 7.648, "beta": 100.59}, "sites": [["C", "2a", 0.1799, 0, 0.1992], ["C", "2a", 0.1905, 0.7545, 0.4616], ["C", "2a", 0.247, 0.0295, 0.0191], ["C", "2a", 0.2853, 0.7779, 0.2928], ["H", "2a", -0.0016, 0.9802, 0.174], ["H", "2a", 0.0992, 0.2184, 0.4638], ["H", "2a", 0.2308, 0.6279, 0.2078], ["H", "2a", 0.2291, 0.8507, 0.8009], ["H", "2a", 0.396, 0.2079, 0.3499], ["H", "2a", 0.4192, 0.2536, 0.7659], ["O", "2a", 0.0256, 0.2233, 0.5729], ["O", "2a", 0.1775, 0.8511, 0.9172], ["O", "2a", 0.2334, 0.196, 0.3084], ["O", "2a", 0.3045, 0.7737, 0.6105], ["O", "2a", 0.3478, 0.1965, 0.9775], ["O", "2a", 0.4831, 0.2962, 0.6618]], "relaxed_in": "r²SCAN+rVV10", "starting_structure": "a measured one from the Crystallography Open Database"}, "values": {"refractive_index_at_long_wavelengths": 1.6, "electronic_permittivity": 2.55, "refractive_index_at_589_nm": 1.61, "refractive_index_at_589_nm_by_polarisation": {"along b": 1.57, "along a": 1.61, "perpendicular to the ab plane": 1.65}, "birefringence_at_long_wavelengths": 0.07, "birefringence_at_589_nm": 0.073, "abbe_number": 64, "onset_of_direct_absorption_at_1_per_μm_eV": 6.12, "onset_above_band_gap_eV": 0.02, "onset_of_direct_absorption_at_10_per_μm_eV": 6.35, "direct_absorption_at_589_nm_per_μm": 0, "efficiency_of_an_ideal_solar_cell_0.5_μm_thick_by_direct_absorption_percent": 0.0}, "ground_state": {"method": "r²SCAN+rVV10", "program": "dft", "energy_above_hull_meV_per_atom": 133, "magnetic_order": "none"}, "notes_on_the_results": {"notes": ["Every transition is moved up by 1.36 eV, which makes the least direct gap 6.12 eV, as in HSE06. That is also its band gap, to within 0.02 eV.", "The transition across r²SCAN+rVV10's least direct gap, at a point near k = (0.4, 0, 0.4), is weak: its Kane energy 2|p|²/m is 0.32 eV, as a mean over polarisations. The first transition at that point whose mean Kane energy is 1 eV or more lies 2.13 eV higher.", "Some polarisation reaches 1 per μm at 6.12 eV, and at 6.37 eV all of them do, a spread of 0.25 eV. The first polarisation lies nearly perpendicular to the ab plane and the last along a, 85° apart.", "Up to 13 eV, the mean ε₂, smoothed by 0.1 eV, has 5 peaks, of which the lowest in energy and the most prominent are 0.79 at 6.5 eV, 2.4 at 8.3 eV, 2.1 at 9.0 eV and 1.9 at 11.7 eV.", "The remaining notes are on the crystal's structure and ground state.", "Another structure of this formula, a measured one (COD 2012731) in space group P-1, lies 8 meV per atom below the crystal."]}, "run_times": {"this_property": ["HSE06 single point with band energies (32 atoms, 24 k-points, bands at 6 k-points): 13 s on 16 vCPUs (AMD EPYC).", "r²SCAN+rVV10 single point with independent-particle optics (32 atoms, 60 k-points, 30-point k-mesh for the optics, 128 bands, k·p interpolation between the k-points): 40 s on 16 vCPUs (Intel Xeon).", "r²SCAN+rVV10 single point with independent-particle optics (32 atoms, 60 k-points, 1 k-point for the optics, 50 empty bands): 20 s on 16 vCPUs (Intel Xeon).", "Together these used 19 vCPU-minutes."]}}